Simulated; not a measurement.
{"formula": "LuNpO4", "space_group": "P4/mmm", "property": "refractive index and optical absorption", "method": {"name": "r²SCAN by independent particles, moved to HSE06's gap, without excitons, local fields, phonons or spin–orbit coupling", "program": "dft", "known_error": "In our test on PbTe, whose gap spin–orbit coupling nearly closes, this method falsely made it a solar cell of 28% efficiency."}, "notes": ["Spin–orbit coupling, which is left out, splits a partly filled f shell, and may change the gap and this spectrum markedly.", "r²SCAN puts lutetium's filled 4f level too high, so it may form the valence top here or mix into it, where a real crystal's doesn't.", "The onsets share the error of HSE06's gap. We have no test on such magnets, and in our tests on four magnetic dioxides of actinides HSE06 missed the measured gap by 0.3 eV on average.", "The remaining notes are on the crystal's structure and ground state.", "A partly filled 5f shell has several states in r²SCAN, and a calculation can end in one that is up to 0.1 eV per atom above the lowest, with another gap and another ranking of the magnetic orders.", "The ground state's moments on neptunium are the spins alone, without the orbital moments that spin–orbit coupling brings. The real moments on neptunium, and their order, may be quite different, or they may vanish.", "r²SCAN puts the filled 5f levels of neptunium too high and the empty ones too low, so the real gap may be much wider than r²SCAN's, as it was by 1.5 to 2 eV in our tests of three dioxides.", "The ground state's two gaps alone don't show whether spin–orbit coupling has inverted the bands.", "With spin–orbit coupling a gap in r²SCAN is usually too narrow, unless the bands are inverted, so it needn't be nearer the real one than the gap without.", "r²SCAN can choose the wrong magnetic order, or give one to a crystal that really has none."], "caution": "Some of these results are doubtful; see the notes after them.", "structure": {"cell": {"a": 3.732, "c": 5.265}, "sites": [["Lu", "1a", 0, 0, 0], ["Np", "1d", 0.5, 0.5, 0.5], ["O", "4i", 0, 0.5, 0.258]], "relaxed_in": "r²SCAN", "starting_structure": "a calculated one, made by putting other elements into a structure from the Materials Project or the Crystallography Open Database and relaxing it with the learned potential PET-OMat"}, "values": {"refractive_index_at_long_wavelengths": 2.43, "electronic_permittivity": 5.91, "refractive_index_at_589_nm": 2.64, "refractive_index_at_589_nm_by_polarisation": {"across c": 2.8, "along c": 2.29}, "birefringence_at_long_wavelengths": 0.321, "birefringence_at_589_nm": 0.519, "abbe_number": null, "onset_of_direct_absorption_at_1_per_μm_eV": 2.85, "onset_above_band_gap_eV": 0.62, "onset_of_direct_absorption_at_10_per_μm_eV": 2.92, "direct_absorption_at_589_nm_per_μm": 0, "efficiency_of_an_ideal_solar_cell_0.5_μm_thick_by_direct_absorption_percent": 6.9}, "ground_state": {"method": "r²SCAN", "program": "dft", "energy_above_hull_meV_per_atom": 47, "magnetic_order": "ferromagnetic", "kind_of_order_is_decided_in_this_method": false}, "notes_on_the_results": {"notes": ["Spin–orbit coupling takes much of r²SCAN's gap, so this spectrum, which lacks it, may be far from the real one.", "Every transition is moved up by 2.12 eV, which makes the least direct gap 2.52 eV, as in HSE06. The band gap in HSE06 is 2.23 eV, and without phonons nothing is absorbed between the two.", "The transition across r²SCAN's least direct gap, at Γ, is forbidden or nearly so: its Kane energy 2|p|²/m is under 0.01 eV. No transition at that point up to 3.0 eV higher has a mean Kane energy of 1 eV.", "Direct absorption that is under 1 per μm, but can still matter in a thick piece, begins at the least direct gap of 2.52 eV.", "Some polarisation reaches 1 per μm at 2.85 eV, and at 2.99 eV all of them do, a spread of 0.13 eV. By axis, it is first reached at 2.85 eV across c and 2.99 eV along c.", "Up to 10 eV, the mean ε₂, smoothed by 0.1 eV, has peaks of 8.9 at 3.2 eV, 2.9 at 4.9 eV, 5.7 at 5.9 eV and 4.3 at 6.9 eV.", "The mean index rises by 0.2958 from 656 to 486 nm, for an Abbe number of 5.6, which doesn't count, since the crystal absorbs at or near those wavelengths.", "Sunlight (AM1.5G) offers 10.1 mA/cm² above the band gap of 2.23 eV, of which a film 500 nm thick on a mirror, with no reflection at its front, absorbs 4.0 by direct transitions. With only the radiative loss of a perfect absorber with that gap, a film's efficiency would be 6.9%. That is as uncertain as the absorption near the edge.", "The shift exceeds the gap that it corrects, so the strength of the absorption near the edge is uncertain. Where that absorption is strong, the index is uncertain too, even at long wavelengths. In a magnet one shift for all transitions is crude, and those within an ion's own shell, which colour many such crystals, are missing. With Np, spin–orbit coupling could lower the edge by anything from almost nothing to about 1.2 eV, and no value from this spectrum is corrected for that. If p, d or f levels of Np form a band edge, spin–orbit coupling mixes them, which can brighten a weak or forbidden transition, though not one that parity forbids, and can shrink the spread between polarisations. r²SCAN misplaces the f levels of Np, so the transitions from or to them are unreliable.", "The remaining notes are on the crystal's structure and ground state.", "The crystal lies 47 meV per atom above another structure of this formula, one built by analogy with a form of TlNpO₄, in space group I4/mcm.", "The magnetic order is undecided, since the lowest states are too close to rank with confidence.", "The gap depends on the order: in r²SCAN and on the same k-points, another state, with opposed spins and no net moment, has a gap that is 0.06 eV wider."]}, "run_times": {"this_property": ["HSE06 single point with band energies, 2 runs (6 atoms, 108 k-points, bands at 4 k-points, spin-polarised): 39 s to 1.8 min each on 16 vCPUs.", "PBEsol+U single point, 2 runs (6 atoms, 32 k-points, spin-polarised): 4 s each on 4 vCPUs (AMD EPYC).", "PBEsol+U search for the lowest filling of the orbitals (6 atoms, 32 k-points, spin-polarised, light settings): 9 s on 4 vCPUs (AMD EPYC).", "r²SCAN single point with independent-particle optics, 2 runs (6 atoms, 512 k-points, spin-polarised): 23 s (1 k-point for the optics, 25 empty bands) and 2.1 min (35 empty bands, k·p interpolation between the k-points) on 4 vCPUs (AMD EPYC).", "Together these used 51 vCPU-minutes."]}}